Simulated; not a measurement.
{"formula": "BaTiO3", "space_group": "Pm-3m", "property": "band gap", "method": {"name": "HSE06, without phonons or spin–orbit coupling, but for the values that name the coupling", "program": "dft", "known_error": "In our tests on 25 oxides of early transition metals to which it gave 2 to 4 eV, HSE06 missed the measured gap, mostly an edge of absorption, by 0.4 eV on average, and was usually too wide."}, "notes": ["The remaining notes are on the crystal's structure and ground state.", "A measured crystal that otherwise matches it is reported with a distortion to a lower symmetry, which the calculated one lacks.", "The crystal lies 9 meV per atom above another structure of this formula, a measured one (COD 9016624) in space group R3m.", "A real form can lie above another if it is made at high pressure or temperature. DFT can also misrank two forms, as r²SCAN puts rutile above anatase, and hcp Co above bcc."], "values": {"band_gap_eV": 3.22, "gap_type": "indirect", "valence_top_at": "R", "conduction_bottom_at": "Γ", "least_direct_gap_eV": 3.3, "least_direct_gap_at": "Γ", "band_gap_with_spin_orbit_eV": 3.21}, "measured": ["The measured band gap is 3.2 eV, at an unstated temperature, on a bulk sample, for the crystal whose published structure has space group P4mm (quoted by Rault et al., arXiv:1302.4603, 2013).", "A measured gap includes the effects of vibrations and of spin–orbit coupling, which usually narrow it, and an optical one is lower again by the exciton's binding. Where the gap is indirect, a value that isn't said to be direct or indirect may be the lowest direct gap.", "Measured: band gap 3.41 eV (thermal gap from high-temperature equilibrium conductivity (above 600 C), conductivity minimum vs PO2)."], "structure": {"cell": {"a": 3.994}, "sites": [["Ba", "1a", 0, 0, 0], ["Ti", "1b", 0.5, 0.5, 0.5], ["O", "3c", 0, 0.5, 0.5]], "relaxed_in": "r²SCAN", "starting_structure": "a calculated one from the Materials Project"}, "ground_state": {"method": "r²SCAN", "program": "dft", "energy_above_hull_meV_per_atom": 9, "band_gap_eV": 2.17, "magnetic_order": "none"}, "notes_on_the_results": {"notes": ["The gap with spin–orbit coupling is HSE06's, less the 0.01 eV that the coupling takes from the gap in r²SCAN on this structure."]}, "run_times": {"this_property": ["HSE06 single point (5 atoms, 128 k-points): 11 s on 16 vCPUs (AMD EPYC).", "r²SCAN+SOC single point with band energies (5 atoms, 128 k-points, with a search for the band edges): 26 s on 4 vCPUs (Intel Xeon).", "Together these used 4.7 vCPU-minutes.", "Of these, the runs added for a study of the band edges with spin–orbit coupling used 1.7 vCPU-minutes."]}}